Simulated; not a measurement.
{"formula": "Sc6Sn2O", "space_group": "P-3m1", "property": "phonon-limited electrical resistivity", "method": {"name": "An attempt at harmonic phonons and their coupling to the electrons by linear response in r²SCAN, without spin–orbit coupling, and then at the Boltzmann equation, whose result our own script scales to the converged plasma energy", "program": "dft", "known_error": "In our tests it gave 0.35 to 1.6 times the measured resistivities of 37 compounds, and typically 0.85 times."}, "notes": ["Spin fluctuations are left out, and if they are strong here they would add to the resistivity.", "The remaining notes are on the crystal's structure and ground state.", "r²SCAN can give a metal moments that are too large, or that the real one lacks, and can choose the wrong order."], "caution": "Some of these results are doubtful; see the notes after them.", "structure": {"cell": {"a": 6.312, "c": 5.197}, "sites": [["Sc", "6i", 0.1662, 0.8338, 0.2519], ["Sn", "2d", "1/3", "2/3", 0.7468], ["O", "1a", 0, 0, 0]], "relaxed_in": "r²SCAN", "starting_structure": "a calculated one from the Alexandria database"}, "values": {"resistivity_300K_microohm_cm": null}, "ground_state": {"method": "r²SCAN", "program": "dft", "energy_above_hull_meV_per_atom": 6, "magnetic_order": "ferromagnetic", "kind_of_order_is_decided_in_this_method": false}, "notes_on_the_results": {"notes": ["No value is given. The ground state has moments, which a run in PBEsol didn't keep, and this calculation is of the crystal without them.", "The run's numbers follow all the same. They may be far off.", "The DFT code relaxed the crystal again in r²SCAN, where its volume is 0.6% smaller. Linear response gave its harmonic phonons and their coupling to the electrons, on a mesh that stands for a supercell 12 Å wide. The electrons' smearing of 0.4 eV, with which the phonons were calculated, can hide a weak charge-density wave. For the sums over the Fermi surface, the phonons and their coupling were interpolated onto a much denser mesh.", "By the Boltzmann equation, phonons give a perfect crystal 71.1 μΩ cm at 300 K, as the inverse of its mean conductivity. It is 68.9 in the plane of a and b, and 75.8 along c.", "Carriers, in r²SCAN: a plasma energy of 2.61 eV, 1.04 states per eV per atom at the Fermi level, and a root mean square speed of 0.22 × 10⁶ m/s. The plasma energy is a root mean square over directions. It is 2.64 in the plane of a and b, and 2.56 along c.", "Scattering: λ = 0.41, and λ_tr = 0.45 with each collision counted by how much it turns the current. Half of λ_tr comes from phonons under 22.1 meV. The lifetime, by Drude's formula, is 10.1 fs.", "In μΩ cm, the resistivity is 1207 λ_tr over the square of the plasma energy in eV, times 0.93 for how fully 300 K excites the phonons, and times 0.96 for the rest: the current favours the states that scatter least, and the bands change within kT of the Fermi level. With only the temperature and the phonons' excitation changed, as in Ziman's formula, it rises by 0.382% per K at 300 K, and falls to 8.65 μΩ cm at 77 K, where that formula errs high. Half of the resistivity at 77 K comes from phonons under 18.2 meV.", "The mean free path, weighted by the current, is 2.82 nm. That is so short that a real crystal's resistivity would begin to saturate, below this value. A square wire 8 nm wide along a, the best of three directions at right angles, would have 89.9 μΩ cm, if its walls scatter every electron diffusely. Wires in other directions may differ: in our two tests on cubic metals, they gave up to 7% more in NiAl, and about twice as much in ReO₃.", "By Drude's formula, the resistivity is scaled from the plasma energy on the Fermi surface's mesh to the converged one. The mean free path isn't scaled, and its change with the mesh isn't given. With an eighth of the points on the mesh for the Fermi surface, the resistivity comes out 2% lower, and changes by up to 2% along single directions, and the wire's differs by 1%. The density of states on the mesh for the Fermi surface is 4% below the converged one, so λ is probably about as much too low. The figure that is given for the states at the Fermi level is the converged one, and not the mesh's. The phonons' own mesh wasn't refined. The phonons were calculated directly at none of the wavevectors that would double the primitive cell, so an instability there could be missed.", "The remaining notes are on the crystal's structure and ground state.", "The magnetic order is undecided, since the lowest states are too close to rank with confidence."]}, "run_times": {"this_property": ["r²SCAN single point, 2 runs (9 atoms): 6 s (80 k-points) and 15 s (576 k-points) on 4 vCPUs (AMD EPYC).", "r²SCAN relaxation (9 atoms, 243 k-points, 6 steps): 8 s on 16 vCPUs (AMD EPYC).", "r²SCAN DFPT electron–phonon coupling with its ground state, Boltzmann resistivity and Eliashberg equations (9 atoms, 243 k-points, 9-point q-mesh, 4,608-point fine k- and q-mesh): 2.4 h on 60 vCPUs (Intel Xeon).", "Together these used 142 vCPU-hours."]}}